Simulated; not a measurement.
{"subject": "Segregation of O as an interstitial to the (110) twin boundary of NiSi (MnP type)", "series": ["Guests as interstitials at the (110) twin boundary of NiSi (MnP type), in which the guest changes", "O as an interstitial at the grain boundaries of NiSi (MnP type), in which the boundary changes"], "method": "Plane-wave PAW r²SCAN, at a cutoff of 540 eV, with no spin–orbit coupling, zero-point energy or entropy. The periodic cell has 144 sites and one guest for every 0.68 nm² of the boundary, 8.3 Å from its images. Its size is fixed, and its second boundary, whose atoms are held, is 12.5 Å away. The learned potential PET-MAD proposed forms at the boundary from 66 starts. r²SCAN relaxed 6 of those forms, mostly the likeliest to be lowest. The perfect crystal, in a cell of 96 sites, was searched likewise. The potential also started the guest on the host's sites, with that atom pushed into a hole or onto the face, and in further holes. Forms that DFT found lower from those are included. Throughout, the perfect crystal included, the guest is an added atom. It may prefer another sort of site, which isn't compared here. A guest beside a vacancy wasn't tried, and a large one may lie lower there. Relaxations ran to 0.015 eV/Å, looser than the program's default, on 6 k-points with a Gaussian smearing of 0.25 eV. Each energy is a single point on 36 k-points, at a smearing of 0.15 eV, with a search for lower electronic states, extrapolated to no smearing. In those the program solves a few k-points and interpolates to the rest, which isn't its default, and the search's trials take a coarser mesh. The other cells' meshes are about as dense. The other methods are such single points on r²SCAN's lowest structures, scaled to their own volume of NiSi: PBEsol (510 eV, lengths × 0.9978) and RPBE (510 eV, lengths × 1.0162). Neighbours are an element's atoms up to 1.25 times as far as its nearest. A segregation energy is a form's energy less that of the guest's lowest form in the perfect crystal, so a negative one means that the boundary binds it. Whether the guest would dissolve or precipitate isn't tested.", "known_errors": "In our tests on 6 cases in conducting compounds, twice the area moved the lowest segregation energy by 0.03 eV on average (3% of the mean size, and at most 0.05 eV), and the change in the work of separation by 0.02 eV on average (2% of the mean size, and at most 0.03 eV). Harder searches on other potentials found a form over 0.05 eV lower, in the bulk or at the boundary, in 1 of 20 random cases, and on the faces in 1 of 20. The wider cells were of NiAl, RuAl and TiN, the searches were in those, ZrN and TaN, and neither had a silicide or an antisite. An added guest in a conducting compound has many forms. ", "lab_check": "Too few measurements could be compared to pass or fail our segregation energies in conducting compounds. Against the only one, a loosely measured free energy in NiAl, r²SCAN bound the guest too strongly, by 438% of the measured size.", "clean_boundary": {"method": "r²SCAN", "crystal": "MnP type", "disorientation_deg": 66.63, "energy_J_m2": 0.647, "excess_volume_A": -0.05, "work_of_separation_J_m2": 3.24, "roomiest_hole_radius_A": 1.94, "roomiest_hole_radius_in_the_bulk_A": 1.93, "repeat_in_coincidence_cells": 1, "found_by": "A search of 999 trials on interatomic potentials, ranked by the learned PET-MAD, varied the grains' slide, the boundary's number of atoms and its repeat, at the crystal's composition. r²SCAN relaxed the lowest candidates, and this is the lowest of those that ended soundly, or the simplest that ties with it."}, "in_the_perfect_crystal": [{"form": "near a site of Ni, whose atom it has pushed into a hole", "r²SCAN": {"site_without_the_guest": {"neighbours": "6 Si at a mean 2.34 Å and 4 Ni at a mean 2.67 Å", "Voronoi_volume_A3": 11.5}, "guest_to_the_pushed_atom_A": 2.85, "guest_off_that_site_A": 1.17, "guest_to_neighbours_A": {"Si": [1.73, 1.8, 1.8]}, "guest_Voronoi_volume_A3": 10.6, "largest_move_of_the_host_but_for_the_pushed_atom_A": 0.34, "guest_Bader_charge_e": -1.77}}, {"form": "interstitial", "r²SCAN": {"nearest_site_of_the_clean_cell_A": 1.24, "guest_to_neighbours_A": {"Si": [1.64], "Ni": [1.94, 2.02, 2.02]}, "guest_Voronoi_volume_A3": 9.5, "largest_move_of_the_host_A": 0.41, "guest_Bader_charge_e": -1.47, "above_the_lowest_eV": 0.08}}], "at_the_boundary": [{"form": "near a site of Ni, whose atom it has pushed into a hole, 2.7 Å from the plane", "such_places_per_nm2": 5.88, "r²SCAN": {"site_without_the_guest": {"neighbours": "6 Si at a mean 2.34 Å and 5 Ni at a mean 2.79 Å", "Voronoi_volume_A3": 11.5}, "guest_to_the_pushed_atom_A": 2.84, "guest_off_that_site_A": 1.15, "guest_to_neighbours_A": {"Si": [1.76, 1.78, 1.8]}, "guest_Voronoi_volume_A3": 10.6, "largest_move_of_the_host_but_for_the_pushed_atom_A": 0.31, "guest_Bader_charge_e": -1.77, "segregation_energy_eV": -0.76}}, {"form": "interstitial, 0.2 Å from the plane", "such_places_per_nm2": 5.88, "r²SCAN": {"nearest_site_of_the_clean_cell_A": 1.23, "guest_to_neighbours_A": {"Si": [1.64, 1.66], "Ni": [1.87]}, "guest_Voronoi_volume_A3": 10.1, "largest_move_of_the_host_A": 0.61, "guest_Bader_charge_e": -1.67, "segregation_energy_eV": -0.68}}, {"form": "interstitial, 1.7 Å from the plane", "such_places_per_nm2": 5.88, "r²SCAN": {"nearest_site_of_the_clean_cell_A": 1.22, "guest_to_neighbours_A": {"Si": [1.66, 1.72], "Ni": [1.86]}, "guest_Voronoi_volume_A3": 10.1, "largest_move_of_the_host_A": 0.51, "guest_Bader_charge_e": -1.65, "segregation_energy_eV": -0.64}}, {"form": "near a site of Ni, whose atom it has pushed into a hole, 2.8 Å from the plane", "such_places_per_nm2": 5.88, "r²SCAN": {"site_without_the_guest": {"neighbours": "6 Si at a mean 2.34 Å and 5 Ni at a mean 2.81 Å", "Voronoi_volume_A3": 11.6}, "guest_to_the_pushed_atom_A": 2.74, "guest_off_that_site_A": 1.18, "guest_to_neighbours_A": {"Si": [1.73, 1.8, 1.81]}, "guest_Voronoi_volume_A3": 10.6, "largest_move_of_the_host_but_for_the_pushed_atom_A": 0.37, "guest_Bader_charge_e": -1.76, "segregation_energy_eV": -0.46}}, {"form": "interstitial, 0.3 Å from the plane", "such_places_per_nm2": 5.88, "r²SCAN": {"nearest_site_of_the_clean_cell_A": 1.41, "guest_to_neighbours_A": {"Si": [1.69, 1.74], "Ni": [2.05, 2.14, 2.43]}, "guest_Voronoi_volume_A3": 9.4, "largest_move_of_the_host_A": 0.54, "guest_Bader_charge_e": -1.66, "segregation_energy_eV": -0.46}}, {"form": "interstitial, 2.8 Å from the plane", "such_places_per_nm2": 5.88, "r²SCAN": {"nearest_site_of_the_clean_cell_A": 1.43, "guest_to_neighbours_A": {"Si": [1.69, 1.85], "Ni": [2.02, 2.11, 2.22]}, "guest_Voronoi_volume_A3": 9.4, "largest_move_of_the_host_A": 0.51, "guest_Bader_charge_e": -1.61, "segregation_energy_eV": -0.29}}], "lowest_form": {"segregation_energy_eV": {"r²SCAN": -0.76, "PBEsol": -0.69, "RPBE": -0.64}, "agreement": "The methods agree on the sign. In r²SCAN, PBEsol and RPBE the boundary binds the guest. They span 0.12 eV, or 16% of the largest."}, "cohesion": {"method": "The cell is parted at a cut whose work is within 3% of the least that was found for the clean boundary, by 13 Å of vacuum, with a dipole correction, and relaxed. The change in the work of separation is the guest's energy on the faces less that in its lowest form at the boundary (Rice and Wang's measure), so a positive one strengthens it and a negative one embrittles it. This is ideal brittle parting, with no plasticity, and it matters only as far as the guest gathers there. r²SCAN relaxed 10 of the potential's forms on the faces.", "lab_check": "Too few measurements could be compared to pass or fail our changes to cohesion in conducting compounds. r²SCAN had the right sign for 0 of 2 guests that mechanical tests find to strengthen NiAl's boundaries, or for 2 of 2 with the guest left where the cut finds it. No other compound was checked.", "doubts": ["Some of these results are doubtful; see the notes after them."], "with_the_guest_in_its_lowest_form_on_or_just_under_either_face": {"form": "added, 0.5 Å beyond the outermost plane of a face that ends in Ni and Si, with an atom of Ni pushed out of its site", "r²SCAN": {"site_without_the_guest": {"neighbours": "4 Si at a mean 2.18 Å and 3 Ni at a mean 2.75 Å"}, "guest_to_the_pushed_atom_A": 3.68, "guest_off_that_site_A": 2.22, "guest_to_neighbours_A": {"Si": [1.66, 1.7]}, "largest_move_of_the_host_but_for_the_pushed_atom_A": 1.66, "guest_Bader_charge_e": -1.67, "change_in_work_function_eV": 0.05, "segregation_energy_eV": -4.11}, "change_in_work_of_separation_eV_per_guest": {"r²SCAN": -3.35, "PBEsol": -3.41, "RPBE": -3.22}, "at_this_coverage": {"r²SCAN": {"J_m2": -0.79, "percent_of_the_clean_work": -24.4}}, "agreement": "The methods agree on the sign. In r²SCAN, PBEsol and RPBE it lowers the work of separation of the boundary. They span 0.19 eV, or 6% of the largest."}, "with_the_guest_left_where_that_cut_finds_it": "That cut misses the guest, which stays 1.6 Å under a face.", "notes_on_the_results": {"doubts": ["A form that counts on the faces moves three or more of the host's atoms by over 0.6 Å in this narrow cell, so its energy may depend on the coverage. ", "So its faces are metastable, and the value of a guest that disturbs them is unsure by up to about 0.3 eV."]}}, "structure": {"about": "The lowest form at the boundary, relaxed in r²SCAN, in Å, from the guest outwards. The boundary is normal to z.", "cell": [[5.569, 6.108, 0.0], [-5.569, 6.108, 0.0], [0.0, 0.0, 25.082]], "atoms": "O 0.00 0.00 0.00; Si -1.29 -1.02 -0.62; Si -0.22 -0.13 1.76; Si -0.04 1.62 -0.78; Ni 0.59 2.06 1.59; Ni 0.45 -2.33 -1.51; Ni 2.52 -1.14 -0.67; Ni -2.37 0.89 -1.44; Si 2.60 1.15 0.73; Ni -2.37 -0.96 1.46; Si 1.69 -0.43 -2.51; Si 1.64 -2.52 0.70; Si -2.91 1.31 0.82; Ni -1.58 2.99 0.03; Ni 1.10 -1.72 2.78; Ni -1.66 1.29 2.75; Ni 1.12 1.74 -2.79; Ni -1.63 -1.22 -2.84; Ni -1.60 -3.14 0.11; Si 1.80 0.49 3.07; Si -1.05 1.04 -3.31; Si -0.98 -2.60 2.35; Ni 3.26 -0.97 1.59; Ni 3.32 0.98 -1.48; Si 1.74 3.68 0.52; Ni 0.52 3.86 -1.46; Si -0.97 3.48 2.40; Ni 0.43 -0.35 -4.34; Ni -4.39 -0.14 -0.10; Si 2.68 -3.01 -1.95; Ni 0.47 -4.22 1.48; Si -3.85 -0.52 -2.38; Si 2.70 3.14 -1.91; Si -0.07 -4.49 -0.92; Si -0.11 -2.64 -3.75; Ni 0.42 2.18 4.13; Si 4.65 -0.82 -0.51; Ni -2.31 -1.05 4.09; Ni 3.93 1.30 2.72; Si -3.80 0.46 3.18; Si -0.16 -1.68 4.70; Ni 3.96 -1.25 -2.81; Si -0.11 3.47 -3.73; Si -1.08 0.71 5.00; Ni 1.15 4.34 2.80; Ni 3.26 -1.03 4.11; Si 2.58 2.86 3.72; Ni 1.16 -4.37 -2.91; Si 2.67 -1.10 -4.72; Ni -2.31 2.75 -4.23; Si 2.58 -3.22 3.73; Ni 1.15 0.03 5.44; Si 1.75 1.35 -5.16; Si -2.91 -1.10 -4.74; Ni 0.43 -3.93 4.10; Si 4.54 1.04 -3.38; Ni -2.32 -3.35 -4.24; Ni -1.63 0.62 -5.61; Si -0.19 5.86 1.82; Ni 1.15 -2.52 -5.67; Si -0.14 4.44 4.71; Si -3.81 1.33 -5.18; Ni -1.65 3.00 5.62; Si -0.11 -0.80 -6.56; Ni -1.65 -3.12 5.62; Si 1.71 2.25 6.03; Ni -5.10 -0.37 -4.29; Si 4.50 0.72 4.99; Ni 1.15 3.59 -5.65; Si -1.04 2.84 -6.17; Ni 3.93 0.62 -5.63; Ni -4.41 0.03 5.50; Si 2.65 -1.37 6.39; Si -1.04 -3.27 -6.18; Si -2.91 -1.38 6.40; Ni 0.46 1.43 -7.08; Ni 0.46 -2.13 6.92; Si 1.72 -3.85 6.03; Ni -2.31 0.85 6.95; Si -0.12 0.12 7.39; Ni -2.31 -1.54 -6.95; Ni 3.25 0.85 6.94; Ni 3.26 -1.54 -6.95; Ni 0.47 3.98 6.92; Si 2.69 0.75 -7.58; Si -2.87 0.75 -7.57; Si -1.04 2.55 7.84; Si -0.10 5.31 -6.54; Ni 0.46 -4.68 -7.09; Ni 1.15 1.82 8.28; Ni 1.19 -0.71 -8.48; Ni -1.63 -1.29 8.34; Si 1.76 -2.97 -7.88; Si 1.76 3.14 -7.88; Si -1.05 -3.55 7.84; Si -0.96 -1.43 -8.84; Ni -1.65 2.50 -8.51; Si 5.44 0.12 7.41; Si 1.74 -2.01 8.82; Ni 3.93 -1.29 8.33; Ni -1.65 -3.61 -8.51; Ni 1.15 -4.29 8.28; Si -0.16 0.98 -9.40; Ni -4.37 -0.71 -8.48; Si 2.67 0.42 9.21; Si -2.90 0.42 9.21; Ni 0.47 -0.30 9.70; Si 1.74 4.09 8.83; Si -0.96 4.68 -8.84; Ni -2.29 0.14 -9.82; Ni 0.50 -2.91 -9.81; Ni 0.50 3.20 -9.81; Ni 3.28 0.14 -9.82; Ni -2.32 2.69 9.75; Si -0.12 1.96 10.19; Ni -2.32 -3.42 9.75; Si -0.16 -5.13 -9.40; Si 2.63 -2.08 -10.22; Si -1.03 -1.72 10.63; Si -2.94 -2.08 -10.22; Ni -5.10 -0.30 9.70; Si -0.12 -4.15 10.19; Si 1.83 1.62 -10.79; Ni 1.13 -0.56 -11.12; Ni -1.63 0.54 11.11; Ni 1.15 -2.44 11.08; Ni -1.59 2.34 -11.15; Si -3.74 1.62 -10.79; Si -1.03 4.39 10.63; Ni 1.15 3.67 11.08; Si 1.74 -0.22 11.64; Si -1.03 0.08 -11.74; Ni 3.94 0.54 11.11; Ni -1.59 -3.77 -11.15; Ni -4.43 -0.56 -11.12; Si -3.83 -0.22 11.64; Si -0.09 -2.30 -12.05; Si 2.68 2.26 12.00; Ni 0.48 1.51 12.41; Si -2.88 2.26 12.00; Si 4.54 0.08 -11.74; Si -0.09 3.80 -12.04; Ni -2.32 -1.63 -12.54; Ni 3.24 -1.62 -12.54; Ni 0.48 -4.59 12.41"}, "run_times": ["relaxations with the learned potential PET-MAD, which propose the guest's sites, 4 runs (96 to 144 atoms): 322 to 378 s each on 16 vCPUs (AMD EPYC).", "r²SCAN relaxation, 27 runs (96 to 145 atoms): 143 to 403 s each on 8 vCPUs (AMD EPYC, Intel Xeon).", "r²SCAN single point, with a search for lower electronic states, in the DFT code, 3 runs (96 to 97 atoms): 535 to 749 s each on 8 vCPUs (AMD EPYC, AMD EPYC 9755).", "PBEsol stresses of the perfect crystal, for its lattice, in the DFT code (8 atoms): 54 s on 16 vCPUs (AMD EPYC).", "PBEsol single point, with a search for lower electronic states, in the DFT code, 2 runs (96 to 97 atoms): 298 to 319 s each on 8 vCPUs (AMD EPYC).", "RPBE stresses of the perfect crystal, for its lattice, in the DFT code (8 atoms): 49 s on 16 vCPUs (AMD EPYC).", "RPBE single point, with a search for lower electronic states, in the DFT code, 2 runs (96 to 97 atoms): 357 to 375 s each on 8 vCPUs (AMD EPYC).", "r²SCAN single point, with a search for lower electronic states, in the DFT code, 5 runs (144 to 145 atoms): 36 to 61 s each on one H200.", "r²SCAN single point, with a search for lower electronic states, in the DFT code, 5 runs (145 atoms): 40 to 68 s each on one H100.", "PBEsol single point, with a search for lower electronic states, in the DFT code, 4 runs (144 to 145 atoms): 24 to 53 s each on one H100.", "RPBE single point, with a search for lower electronic states, in the DFT code, 3 runs (144 to 145 atoms): 21 to 36 s each on one H200.", "r²SCAN relaxation, 13 runs (144 to 145 atoms): 14 to 29 s each on one H200.", "r²SCAN relaxation, 11 runs (144 to 145 atoms): 16 to 41 s each on one H100.", "PBEsol single point, with a search for lower electronic states, in the DFT code (144 atoms): 35 s on one H200.", "RPBE single point, with a search for lower electronic states, in the DFT code, 2 runs (144 to 145 atoms): 32 to 36 s each on one H100."]}